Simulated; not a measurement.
{"step": "Al(CH3)2Cl* + CuCl* → Al(CH3)2Cl2* + Cu*", "face": "η₂-CuAl(001)", "about": "Part of a network of reactions for the thermal atomic layer deposition of CuAl on itself. The slab was cut from the crystal at rev-vdW-DF2's lattice (a = 12.064, b = 4.085, c = 6.914 Å), and is 11.3 Å thick, with its lowest 70% of atoms held and Al and Cu outermost. That cell is monoclinic, with β = 124.9°. In rev-vdW-DF2 it had the lowest surface energy of 43 endings of 6 low-index faces that aren't polar, each in its smallest cell, at chemical potentials midway between those of the film's equilibria with its two neighbouring solids. In rev-vdW-DF2's tests of this slab with Cl, CO and an adatom, a finer k-mesh than the energies' moved an energy of adsorption by up to 0.02 eV (1.6%), a wider cell (where the site was the same) by 0.01 eV (1.1%), and more held layers by 0.05 eV (3.6%), where the percentages are of those energies' mean size. The film is taken to be this form of the crystal, though it may grow in another, or be amorphous.", "method": "Plane-wave PAW DFT in our DFT code. rev-vdW-DF2 made the structures and vibrations, from starts that learned potentials proposed, and r²SCAN+rVV10, optB88-vdW and RPBE are single points on those structures. optB88-vdW is close kin to rev-vdW-DF2, so their agreement shows little, and RPBE has no dispersion, so it binds large fragments too weakly. A star marks what is adsorbed. Each fragment is alone in its cell on a clean face, where a film that grows is crowded and rough. Energies are electronic, with no zero-point energy unless they say so. The slab is Al60Cu55, with its lowest 80 atoms held, in a cell of 1.23 nm² by 30 Å, with a dipole correction. Its k-mesh is 2×2 shifted for structures and 3×3 shifted for energies, which are extrapolated from a Gaussian smearing of 0.2 eV. Each energy had a search for lower electronic states. rev-vdW-DF2's also tested for a magnet, and the other methods have spin only where it found one. Wavenumbers are with the slab held still, so by the reduced mass the stretch of a bond to one of its atoms is too low, by up to about half where that atom is much the lighter. Reactants and products are each at their lowest found, and apart, from runs that aren't among those timed here. For a metal complex that any cycle doses, a whole silane, H2, O2, O3 and N2O, that is only among the forms in which it lands from the gas. Atoms count as bonded within 1.22 times the sum of their covalent radii plus 0.1 Å, and hollows of different stacking aren't told apart.", "search": "The learned potential PET-MAD began 18 scans and 40 guesses with the bonds half made, and refined the lowest, which it also tried at 24 other places. Another learned potential climbed from 32 copies of the lowest tops. DFT tried 2 of the lowest paths, and a lower one may exist. Moves between sites and conformers are taken to be faster than the step. One calculator jumped between all these structures, which is the likely cause of any warning on its trajectory's energy.", "known_errors": ["Against 15 barriers of small molecules on Ru, Rh, Ir and NiAl, derived from measurements (three are those of functionals that match molecular beams, one of them RPBE), the mean absolute error was 0.41 eV (46% of the mean size) in rev-vdW-DF2, 0.50 (55%) in r²SCAN+rVV10, 0.35 (39%) in optB88-vdW and 0.16 (18%) in RPBE. On average rev-vdW-DF2 put the 7 from the gas 0.56 eV (77%) too low, the 5 splittings on the surface 0.29 eV (31%) too low and the 3 recombinations 0.28 eV (22%) too high. In rev-vdW-DF2, 29 differences between them of over 0.2 eV (0.87 on average) were 58% off, and 86% had the right sign. So rev-vdW-DF2 missed our pass mark (0.2 eV and 25%, with differences under 50% off and 85% right in sign). RPBE met it. Trends between faces are barely tested. No measured case had a halogen, a precursor or a large ligand, or was on Mo or a silicide.", "In all 26 whole reactions that were checked against tabulated enthalpies (of metal halides, carbonyls and RuO₄), all four methods put the way from the gaseous precursor to the film too far uphill, by a mean 1.6 to 1.9 eV a molecule (47% to 57% of the mean size). Their spread doesn't show this error, and how it's shared among the steps is unknown.", "A random 162 steps were searched again on PET-MAD alone, about three times as hard and from another seed. In rev-vdW-DF2 its top was over 0.1 eV lower (about 14% of a typical barrier) in 24, and that much higher in 11. Only 10 of the lower ones were converged saddles that lead to the products, and those were at most 0.5 eV lower.", "As a test of the program alone, VASP made r²SCAN+rVV10 single points on the same structures for 1099 steps of smaller fragments without spin. Its barriers differed from our DFT code's by a mean 0.004 eV (0.6% of their mean size), and by at most 0.03."], "outcome": "The top is a saddle that was converged on DFT's forces, with a negative curvature along its mode. DFT relaxations from its two sides gave the structures before and after it. Those could stop at 0.05 eV/Å, so either may be a shelf and no true minimum.", "top_above_the_reactants_eV": {"rev-vdW-DF2": 0.86, "r²SCAN+rVV10": 1.03, "optB88-vdW": 0.84, "RPBE": 1.16, "range": "0.32 eV, 33% of their mean size (0.19 eV without RPBE)"}, "reaction_energy_eV": {"rev-vdW-DF2": 0.41, "r²SCAN+rVV10": 0.7, "optB88-vdW": 0.27, "RPBE": 0.3, "range": "0.43 eV, 102% of their mean size (0.43 eV without RPBE)", "signs": "agree"}, "rates": {"about": "By transition-state theory, at kT/h over the highest in free energy of the top and the two sides, with no tunnelling, diffusion or count of equivalent paths. Where two fragments meet, a constant is per site, and is to be multiplied by both coverages. The adsorbate's atoms vibrate harmonically on a rigid slab, with imaginary modes and those under 50 cm⁻¹ raised to that, which understates the entropy of what is loosely bound.", "°C": [200, 300, 400], "forward": {"rev-vdW-DF2_zero_point_change_to_the_top_eV": 0.0, "rev-vdW-DF2_prefactor_over_the_top_at_300_°C_per_s": "9.2e+11", "log10_rate_constant_per_s": {"rev-vdW-DF2": [2.8, 4.4, 5.5], "r²SCAN+rVV10": [1.0, 2.9, 4.2], "optB88-vdW": [3.0, 4.6, 5.7], "RPBE": [-0.5, 1.7, 3.2], "range": [3.5, 2.9, 2.5], "range_without_RPBE": [2.0, 1.7, 1.5]}}, "backward": {"rev-vdW-DF2_zero_point_change_to_the_top_eV": -0.01, "rev-vdW-DF2_prefactor_over_the_top_at_300_°C_per_s": "1.4e+11", "log10_rate_constant_per_s": {"rev-vdW-DF2": [6.4, 7.2, 7.8], "r²SCAN+rVV10": [7.7, 8.3, 8.7], "optB88-vdW": [5.2, 6.2, 6.9], "RPBE": [2.0, 3.6, 4.7], "range": [5.7, 4.7, 4.0], "range_without_RPBE": [2.5, 2.1, 1.8]}}}, "in_rev-vdW-DF2": {"apart": {"Al(CH3)2Cl*": "Al to 2 Al and 1 Cu; C to 1 Al; Cl to 1 Al", "CuCl*": "Cu to 3 Al and 2 Cu; Cl to 1 Al", "Al(CH3)2Cl2*": "Cl to 1 Al (×2)", "Cu*": "Cu to 3 Al and 2 Cu"}, "along_the_path": {"before": {"eV_against_the_top_on_the_structures_mesh": -0.39, "parting_Cu11–Cl12_Å": 2.35, "forming_Al1–Cl12_Å": 4.42, "bonded": "Al to 3 Al and 2 Cu; C to 1 Al; Cl to 1 Al (×2); Cu to 3 Al and 2 Cu"}, "top": {"eV_against_the_top_on_the_structures_mesh": 0.0, "parting_Cu11–Cl12_Å": 3.57, "forming_Al1–Cl12_Å": 3.01, "bonded": "Al to 3 Al and 2 Cu; C to 1 Al; Cl to 1 Al; Cu to 3 Al and 2 Cu; Cl to 2 Al"}, "after": {"eV_against_the_top_on_the_structures_mesh": -0.07, "parting_Cu11–Cl12_Å": 4.1, "forming_Al1–Cl12_Å": 2.52, "bonded": "Al to 3 Al and 1 Cu; C to 1 Al; Cl to 1 Al (×2); Cu to 3 Al and 2 Cu"}}, "at_the_top": {"bonds_to_the_slab_Å": {"Al1–Cu(s)": [2.8, 2.81], "Al1–Al(s)": [2.88, 2.94, 2.94], "C2–Al(s)": [2.24], "Cl10–Al(s)": [2.33], "Cu11–Al(s)": [2.43, 2.5, 2.55], "Cu11–Cu(s)": [2.45, 2.52], "Cl12–Al(s)": [2.34, 2.82]}, "own_bonds_Å": {"Al1–C2": 2.12, "Al1–C6": 1.98, "Al1–Cl10": 2.37}, "bader_charge_e": -1.96, "bader_charges_e": {"Al1": 1.89, "C2": -0.91, "C6": -0.69, "Cl10": -0.88, "Cu11": -0.65, "Cl12": -0.83}, "work_function_eV": {"clean": 4.09, "with_it": 4.26}, "d_band_centre_of_the_bonded_atoms_when_clean_eV": -3.64, "largest_move_of_a_slab_atom_Å": 0.38, "wavenumbers_cm-1": "27i 74 89 91 105 108 116 134 145 149 161 175 185 204 207 220 284 294 408 538 604 659 667 694 1178 1202 1371 1381 1391 1402 2884 2923 2951 2994 3016 3029", "structure_Å": "Al1 0.00 0.00 1.89; C2 1.11 1.73 2.38; H3 2.20 1.89 2.34; H4 0.99 1.23 3.36; H5 0.59 2.70 2.50; C6 -0.19 -1.30 3.36; H7 -1.23 -1.67 3.38; H8 0.01 -0.81 4.33; H9 0.48 -2.17 3.28; Cl10 -2.01 1.20 2.27; Cu11 6.16 -1.89 1.03; Cl12 2.84 -0.99 2.00; Cu(s) 0.12 0.06 -0.92; Al(s) 1.27 2.01 0.17; Cu(s) -0.99 -1.84 0.02; Al(s) -2.20 0.43 0.08; Al(s) 1.63 -1.71 0.13; Cu(s) 6.15 -1.70 -1.41; Al(s) 4.65 -0.08 0.04; Al(s) 8.39 -2.03 -0.10; Cu(s) 7.18 0.16 -0.03; Al(s) 4.93 -3.80 0.17"}}, "run_times": ["a search for a fragment's poses with the learned potential PET-MAD (125 atoms): 1,833 s on 16 vCPUs (Intel Xeon).", "a search for a step's saddles with the learned potential PET-MAD (127 atoms): 3,676 s on 16 vCPUs (Intel Xeon).", "rev-vdW-DF2 search for a saddle and its ends in our DFT code, with the learned potential PET-MAD choosing the steps (127 atoms): 3,472 s on 16 vCPUs (Intel Xeon).", "rev-vdW-DF2 relaxation of a slab in our DFT code (115 atoms): 109 s on 16 vCPUs (Intel Xeon).", "rev-vdW-DF2 single point on a slab in our DFT code, with a search for lower electronic states, 3 runs (115 to 127 atoms): 36 to 521 s each on 16 vCPUs (AMD EPYC).", "r²SCAN+rVV10 single point on a slab in our DFT code, with a search for lower electronic states, 2 runs (115 to 127 atoms): 228 to 521 s each on 16 vCPUs (AMD EPYC, Intel Xeon).", "optB88-vdW single point on a slab in our DFT code, with a search for lower electronic states, 2 runs (115 to 127 atoms): 72 to 135 s each on 16 vCPUs (AMD EPYC, Intel Xeon).", "RPBE single point on a slab in our DFT code, with a search for lower electronic states, 2 runs (115 to 127 atoms): 85 to 117 s each on 16 vCPUs (AMD EPYC, Intel Xeon).", "searches for saddles and their ends with a learned potential, and not DFT (127 atoms): 29 s on one shared H100.", "rev-vdW-DF2 force constants of an adsorbate by finite differences in our DFT code, 2 runs (127 atoms): 742 to 1,073 s each on 16 vCPUs (AMD EPYC)."]}